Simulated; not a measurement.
{"material": "amorphous Hf₄₂Al₄₀Zr₁₈ oxide", "family": "amorphous high-κ oxides", "design": {"base": "Hf", "second": "Al", "second_percent": 40, "third": "Zr", "third_percent": 18, "fourth": null, "fourth_percent": 0, "nitrogen": 0}, "nominal_atomic_percent": {"Al": 14.29, "Hf": 15.0, "O": 64.29, "Zr": 6.43}, "method": "One cell of this glass, which learned potentials quenched from the melt and DFT then relaxed. One cell's values scatter about the glass's. Springs kept the hot anions from pairing. So fast a quench leaves more disorder than a real glass has, and the composition may really crystallise or unmix. VASP then calculated the cells in r²SCAN+rVV10 at one k-point, without spin. A cell counts as relaxed if no force is over 0.15 eV/Å. A learned potential proposes how the ions follow a strain or a field, and directions in which it slides are pinned. That can leave one cell's modulus a fifth too high. The moduli are Voigt's averages, an upper bound. Neighbours are counted within 1.32 times the cation's usual distance to its three nearest anions, and their means are over the cations. The mean bond length averages each kind of bond's median. The formation energy is from the elements' crystals and molecules, whose runs had their own cutoff and k-meshes, with no correction. The electrons' responses are plain r²SCAN's. The spectrum is of independent electrons on a finer mesh, with the empty bands raised by HSE06's shift. Tauc's line is fitted where α is 30,000 to 200,000 per cm, and no gap is given where it ends well below the cells' lowest transitions. The index is at 633 nm, from ε∞ in a finite field, with that spectrum's dispersion.", "check_against_measurements": {"summary": "Against measurements on dense films and bulk glasses of oxides and oxynitrides, this method's mean error, and its root-mean-square error in a change, were: density 1% low and 5% (45 cases); Young's modulus 18% low and 21% (29 cases); index 1% high and 3% (34 cases); dielectric constant κ 3% low and 37% (76 cases); Tauc gap 13% low and 23% (31 cases, and 1 with no value). Over amorphous materials of all sorts, they were 1% high and 2% for 50 bond lengths, and 1% high and 13% for 53 coordination numbers. No formation energy or thermal conductivity was compared.", "properties": {"density": {"bar": "met", "least_change_taken_as_resolved": "12%"}, "Young's modulus": {"bar": "missed, with an error in a change of 21% (23% among films), against a bar of 11% and 64% for predicting no change", "least_change_taken_as_resolved": "26%"}, "refractive index": {"bar": "missed, with an error in a change of 4.1% among films, against a bar of 3.5% and 19% for predicting no change", "least_change_taken_as_resolved": "7%"}, "dielectric constant κ": {"bar": "missed, with an error in a change of 37% (45% among films), against a bar of 15% and 90% for predicting no change", "least_change_taken_as_resolved": "57%"}, "Tauc gap": {"bar": "missed, with an error in a change of 23%, against a bar of 9% and 39% for predicting no change", "least_change_taken_as_resolved": "26%"}, "mean bond length": {"bar": "missed, with an error in a change of 2.7% among films, against a bar of 2% and 22% for predicting no change", "least_change_taken_as_resolved": "4%"}, "mean coordination number": {"bar": "missed, with an error in a change of 13% (15% among films), against a bar of 10% and 69% for predicting no change", "least_change_taken_as_resolved": "17%"}}}, "atoms_in_the_cell": {"Al": 14, "Hf": 15, "O": 65, "Zr": 7}, "density_g_per_cm3": 6.3, "youngs_modulus_gpa": 126.623, "mean_coordination": 5.583, "mean_bond_length_angstrom": 2.008, "formation_energy_ev_per_atom": -3.501, "static_dielectric_constant": 14.956, "refractive_index": 1.94, "tauc_gap_ev": 5.446, "bulk_modulus_gpa": 108.921, "shear_modulus_gpa": 48.468, "electronic_dielectric_constant": 3.665, "hse06_gap_between_levels_at_gamma_ev": 4.975, "failures": [], "structure_from_the_learned_potential": {"cubic_cell_side_angstrom": 10.782, "positions_angstrom": {"Al": [[3.967, 8.814, 3.615], [4.649, 6.532, 1.287], [8.535, 3.2, 0.36], [2.918, 3.116, 4.989], [2.935, 0.955, 9.319], [0.956, 9.795, 10.365], [4.856, 3.353, 2.516], [6.005, 9.3, 5.259], [1.201, 4.905, 6.765], [6.249, 8.082, 10.49], [9.479, 6.739, 6.723], [1.835, 8.078, 5.757], [3.074, 0.001, 6.204], [5.596, 3.006, 10.0]], "Hf": [[10.409, 6.648, 3.876], [4.006, 5.273, 7.628], [7.462, 5.603, 1.997], [5.498, 1.072, 4.648], [8.849, 9.354, 5.133], [8.076, 3.304, 4.201], [5.587, 0.26, 8.005], [0.205, 2.572, 9.271], [10.675, 2.014, 5.886], [0.839, 9.574, 3.127], [2.811, 3.946, 10.78], [0.661, 6.455, 9.677], [8.037, 5.317, 8.949], [9.282, 8.524, 1.193], [7.955, 2.254, 7.839]], "O": [[8.717, 2.993, 6.131], [3.699, 1.599, 5.516], [9.91, 1.393, 7.952], [1.652, 8.727, 7.371], [6.405, 7.198, 1.28], [2.811, 4.198, 6.369], [5.407, 5.143, 6.259], [2.845, 10.765, 0.03], [1.019, 7.509, 2.71], [10.177, 2.421, 0.532], [4.518, 7.522, 10.539], [7.963, 4.964, 0.179], [7.962, 5.837, 6.981], [7.079, 2.353, 10.731], [7.475, 5.223, 4.092], [8.783, 7.263, 5.043], [9.123, 3.503, 9.223], [4.923, 10.323, 6.211], [2.274, 6.571, 4.991], [1.077, 0.409, 9.225], [9.9, 0.071, 5.845], [5.514, 4.977, 2.003], [3.44, 10.526, 8.075], [10.117, 7.135, 0.143], [2.263, 2.575, 9.357], [1.037, 0.834, 2.839], [1.227, 2.874, 4.623], [5.161, 10.09, 3.73], [7.236, 7.186, 9.251], [1.962, 2.789, 1.492], [9.93, 6.193, 8.415], [6.339, 1.687, 6.658], [3.566, 4.109, 3.637], [0.297, 8.516, 4.925], [3.047, 5.611, 1.082], [10.059, 9.48, 9.399], [3.875, 7.304, 2.692], [9.472, 9.369, 3.151], [0.885, 4.558, 10.243], [4.361, 4.423, 9.441], [9.697, 2.113, 3.976], [6.289, 2.713, 3.679], [1.958, 5.873, 8.061], [7.267, 10.561, 4.818], [0.438, 3.435, 7.354], [1.787, 8.241, 9.962], [4.269, 1.662, 3.001], [7.601, 0.208, 8.382], [7.756, 9.119, 0.032], [4.737, 1.602, 9.2], [0.495, 4.926, 3.054], [8.661, 3.719, 2.244], [4.474, 2.921, 0.758], [5.656, 9.331, 9.172], [10.724, 5.8, 5.846], [2.792, 9.736, 2.523], [1.44, 0.665, 6.481], [4.211, 7.258, 7.644], [0.203, 9.672, 1.145], [6.708, 3.778, 8.58], [9.53, 8.568, 7.124], [2.83, 9.352, 5.023], [5.352, 7.784, 4.682], [8.969, 6.875, 2.439], [7.111, 8.588, 6.483]], "Zr": [[0.158, 2.848, 2.508], [2.86, 0.888, 1.858], [0.161, 10.163, 7.56], [2.472, 5.853, 3.12], [6.639, 6.46, 5.561], [3.591, 8.509, 8.951], [8.139, 9.045, 8.69]]}}, "structure_relaxed_by_dft": {"cubic_cell_side_angstrom": 10.766, "positions_angstrom": {"Al": [[3.959, 8.798, 3.595], [4.639, 6.515, 1.272], [8.528, 3.198, 0.366], [2.918, 3.112, 4.981], [2.934, 0.956, 9.296], [0.96, 9.785, 10.356], [4.847, 3.342, 2.518], [5.994, 9.285, 5.239], [1.208, 4.902, 6.769], [6.226, 8.081, 10.473], [9.465, 6.723, 6.72], [1.836, 8.061, 5.745], [3.064, 0.004, 6.184], [5.584, 2.997, 9.996]], "Hf": [[10.374, 6.629, 3.863], [4.019, 5.249, 7.619], [7.448, 5.594, 1.996], [5.49, 1.068, 4.63], [8.838, 9.334, 5.127], [8.063, 3.307, 4.204], [5.569, 0.265, 7.974], [0.206, 2.562, 9.257], [10.655, 2.015, 5.88], [0.852, 9.562, 3.13], [2.802, 3.934, 0.003], [0.665, 6.446, 9.676], [8.028, 5.308, 8.939], [9.258, 8.536, 1.196], [7.947, 2.25, 7.827]], "O": [[8.71, 3.013, 6.128], [3.696, 1.599, 5.515], [9.894, 1.386, 7.932], [1.677, 8.71, 7.361], [6.388, 7.192, 1.277], [2.813, 4.188, 6.367], [5.404, 5.104, 6.231], [2.831, 10.737, 0.015], [1.02, 7.487, 2.713], [10.164, 2.418, 0.527], [4.5, 7.507, 10.511], [7.972, 4.96, 0.184], [7.946, 5.827, 6.979], [7.067, 2.357, 10.727], [7.48, 5.222, 4.085], [8.763, 7.247, 5.043], [9.109, 3.492, 9.2], [4.906, 10.3, 6.19], [2.298, 6.56, 4.988], [1.076, 0.413, 9.203], [9.883, 0.07, 5.843], [5.5, 4.961, 1.984], [3.433, 10.522, 8.045], [10.092, 7.147, 0.137], [2.264, 2.572, 9.341], [1.039, 0.83, 2.842], [1.229, 2.875, 4.618], [5.155, 10.068, 3.712], [7.223, 7.174, 9.244], [1.961, 2.784, 1.498], [9.925, 6.177, 8.404], [6.329, 1.685, 6.635], [3.565, 4.1, 3.63], [0.294, 8.49, 4.924], [3.027, 5.613, 1.068], [10.042, 9.481, 9.388], [3.868, 7.29, 2.68], [9.464, 9.35, 3.158], [0.879, 4.546, 10.237], [4.36, 4.418, 9.446], [9.682, 2.111, 3.982], [6.284, 2.712, 3.667], [1.974, 5.871, 8.066], [7.258, 10.54, 4.807], [0.446, 3.43, 7.348], [1.785, 8.23, 9.949], [4.251, 1.656, 3.012], [7.582, 0.217, 8.366], [7.73, 9.12, 0.028], [4.727, 1.596, 9.187], [0.475, 4.913, 3.059], [8.641, 3.713, 2.244], [4.457, 2.891, 0.767], [5.641, 9.32, 9.148], [10.719, 5.797, 5.843], [2.792, 9.713, 2.5], [1.437, 0.669, 6.466], [4.251, 7.228, 7.633], [0.211, 9.654, 1.153], [6.69, 3.774, 8.568], [9.516, 8.543, 7.118], [2.805, 9.35, 4.992], [5.335, 7.768, 4.675], [8.939, 6.885, 2.425], [7.087, 8.573, 6.476]], "Zr": [[0.157, 2.843, 2.515], [2.862, 0.887, 1.841], [0.161, 10.144, 7.546], [2.462, 5.85, 3.11], [6.623, 6.456, 5.564], [3.574, 8.492, 8.914], [8.111, 9.036, 8.681]]}}, "run_times": ["melt and quench on the learned potential PET-MAD-S 1.6 (with VASP's single points, to correct its pressure), 6 runs (98 to 101 atoms): 3,553 to 6,441 s each on 4 vCPUs (AMD EPYC, Intel Xeon).", "r²SCAN+rVV10 relaxation in VASP, 6 runs (98 to 101 atoms): 287 to 472 s each on 16 vCPUs (AMD EPYC).", "r²SCAN response to a field in VASP, 4 runs (98 to 101 atoms): 1,171 to 2,172 s each on 16 vCPUs (AMD EPYC).", "r²SCAN+rVV10 force constants in VASP, 4 runs (98 to 101 atoms): 373 to 695 s each on 16 vCPUs (AMD EPYC, Intel Xeon).", "r²SCAN+rVV10 elastic constants in VASP, 6 runs (98 to 101 atoms): 635 to 1,006 s each on 16 vCPUs (AMD EPYC, Intel Xeon).", "HSE06 levels in VASP, 4 runs (98 to 101 atoms): 140 to 224 s each on 16 vCPUs (AMD EPYC, Intel Xeon).", "r²SCAN optical spectrum in VASP, 4 runs (98 to 101 atoms): 529 to 930 s each on 16 vCPUs (AMD EPYC, Intel Xeon)."]}